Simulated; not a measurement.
{"formula": "Ba2Fe6O11", "space_group": "Pnnm", "property": "band gap and magnetic moments under pressure", "method": {"name": "r²SCAN+U (U = 2.5 eV on Fe), from cells of slightly less and more volume with the shape and atoms relaxed, at 0 K", "program": "dft", "known_error": "In our tests of r²SCAN on nine mostly stiff crystals without moments, the gap's dE/d ln V was on average 1.0 eV from the measured one and its dE/dP 7 meV per GPa, though a soft crystal's error per GPa can be many times that, and those tests say nothing of a magnet's slopes."}, "notes": ["The remaining notes are on the crystal's structure and ground state.", "In our tests on oxides, the gap in r²SCAN with a U missed measured ones by 0.5 eV on average, and was about as often too wide as too narrow.", "r²SCAN+U can choose the wrong magnetic order, or give one to a crystal that really has none."], "caution": "Some of these results are doubtful; see the notes after them.", "values": {"gap_slope_with_pressure_meV_per_GPa": -7.1, "gap_slope_with_log_volume_eV": 0.7, "least_direct_gap_slope_with_log_volume_eV": 0.84, "log_moment_slope_with_log_volume": 0.09, "hydrostatic_bulk_modulus_GPa": 97.7}, "structure": {"cell": {"a": 5.193, "b": 23.08, "c": 8.928}, "sites": [["Ba", "4g", -0.0318, 0.1541, 0], ["Ba", "4g", 0.3891, 0.3598, 0], ["Fe", "2a", 0, 0, 0], ["Fe", "2c", 0, 0.5, 0], ["Fe", "4e", 0, 0, 0.3317], ["Fe", "8h", 0.0082, 0.5735, 0.3222], ["Fe", "8h", 0.1145, 0.7142, 0.2062], ["O", "4g", 0.0621, 0.7038, 0], ["O", "4g", 0.3232, 0.9454, 0], ["O", "4g", 0.33, 0.545, 0], ["O", "8h", 0.0115, 0.3463, 0.3202], ["O", "8h", 0.0291, 0.2144, 0.2621], ["O", "8h", 0.1457, 0.0504, 0.1632], ["O", "8h", 0.1797, 0.4513, 0.1579]], "relaxed_in": "r²SCAN+U (U = 2.5 eV on Fe)", "starting_structure": "a measured one from the Crystallography Open Database"}, "ground_state": {"method": "r²SCAN+U", "program": "dft", "energy_above_hull_meV_per_atom": 10, "band_gap_eV": 2.2, "magnetic_order": "antiferromagnetic"}, "notes_on_the_results": {"notes": ["With 2% less and more volume (steps of 0.02 in ln V), and the shape and atoms relaxed, in the same magnetic order, the pressure changes by +2.05 and −1.86 GPa, which is a bulk modulus of 97.7 GPa. Each 1% of volume changes a by 0.26%, b by 0.49% and c by 0.25%.", "The r²SCAN+U gap changes by −16 meV when squeezed and by +12 meV when stretched, so dE/d ln V is 0.70 eV and dE/dP is −7.1 meV per GPa.", "The least direct gap changes by −19 meV when squeezed and by +15 meV when stretched, so its dE/d ln V is 0.84 eV and its dE/dP is −8.6 meV per GPa.", "The integral of the spin density's size, which is 1.38 μB per atom, changes by −0.19% when squeezed and by +0.18% when stretched, so d ln m/d ln V is 0.09.", "A slope of under 1 eV in the volume is within the method's error, so even its sign is unsure.", "The remaining notes are on the crystal's structure and ground state.", "The crystal's relaxation moved far from the starting structure.", "A non-collinear magnetic order, of which none was calculated, is likely to be lower.", "In its magnetic order, a distortion shifts atoms by up to 0.03 Å, which is averaged out in the structure that is given."]}, "run_times": {"this_property": ["r²SCAN+U relaxation in a fixed cell, 6 runs (76 atoms, 48 k-points, spin-polarised): from 6.8 min (2 steps) to 19 min (6 steps) on 16 vCPUs (Intel Xeon), summing to 78 min.", "r²SCAN+U single point with band energies, 3 runs (76 atoms, 48 k-points, spin-polarised): from 4.3 min (bands at 28 k-points) to 6.2 min (bands at 26 k-points) on 16 vCPUs (Intel Xeon), summing to 16 min.", "Together these used 25 vCPU-hours."]}}